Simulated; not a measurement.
{"series": "Asymmetric high-angle grain boundaries in Cu (fcc)", "what_changes": "the misorientation and the plane, drawn at random from those that fit a small cell, and not from a real film's", "about": "These values are gathered from the members' own records, and the series may have further members that aren't given here. A pair of members is compared in the methods that have both. The methods disagree on it if two put it in opposite orders, each by more than any stated margin, and it's otherwise too close to tell if one is within that margin. Signs are counted likewise. A percentage is null where the mean size is within the margin. Agreement between methods doesn't show that they're right.", "quantities": [{"quantity": "the specific resistance at 300 K, in fΩ m²", "methods_and_checks": ["Plane-wave DFT, of one flat boundary in a small repeat, which r²SCAN relaxed from learned potentials' proposals. A resistance is from the Landauer transmission, and leaves out the perfect crystals' ballistic one. This method missed its lab check. As a share of what measured polycrystals show for each boundary crossed, which is itself uncertain by up to twofold, the median resistance of three to five clean general boundaries was about 110% in Al, 30% in Cu and 30% in Ni. Against less certain measurements it was about 110% in Ag, 50% in Au and 90% in Mo. In Zn the search gave too few boundaries to compare. Earlier studies by this method missed too, as real boundaries in bulk metals resisted more than the calculated ones. These energies haven't been compared with measurements."], "members": [{"member": "asymmetric 21.8° boundary (1 -5 3)/(1 -17 5) (Σ21)", "r²SCAN": 0.137, "PBEsol": 0.137, "LAK": 0.141}, {"member": "asymmetric 22.6° boundary (13 -11 3)/(7 13 -9) (Σ13)", "note": "In r²SCAN another form, within 0.01 J/m² of this one, resists 7% more.", "r²SCAN": 0.182, "PBEsol": 0.183, "LAK": 0.185}, {"member": "asymmetric 26.5° boundary (7 -12 4)/(-13 -6 2) (Σ19)", "note": "Atoms in the middle between the two boundaries lie up to 0.2 Å from the crystal's sites, so the junction is strained where it meets the perfect crystals, and a longer cell may give other values. In r²SCAN another form, within 0.02 J/m² of this one, resists 7% more. In r²SCAN and PBEsol: a crystal's potential in the slab strays from its bulk's by over 0.15 eV somewhere, so the slab may be too short.", "r²SCAN": 0.187, "PBEsol": 0.186, "LAK": 0.19}, {"member": "asymmetric 27.8° boundary (2 -8 7)/(-10 4 1) (Σ13)", "r²SCAN": 0.178, "PBEsol": 0.178, "LAK": 0.182}, {"member": "asymmetric 33.6° boundary (-2 -13 5)/(-3 -3 2) (Σ33)", "r²SCAN": 0.208, "PBEsol": 0.207, "LAK": 0.214}, {"member": "asymmetric 35.4° boundary (1 -4 1)/(-11 -4 5) (Σ27)", "r²SCAN": 0.167, "PBEsol": 0.168, "LAK": 0.171}, {"member": "asymmetric 38.8° boundary (-8 -11 10)/(16 -5 -2) (Σ95)", "note": "In PBEsol: a crystal's potential in the slab strays from its bulk's by over 0.15 eV somewhere, so the slab may be too short.", "r²SCAN": 0.206, "PBEsol": 0.206, "LAK": 0.211}, {"member": "asymmetric 40.5° boundary (5 -14 3)/(-5 -13 6) (Σ23)", "r²SCAN": 0.198, "PBEsol": 0.197, "LAK": 0.201}, {"member": "asymmetric 41.0° boundary (1 -11 7)/(3 -3 1) (Σ57)", "note": "Fewer than two of the independent searches ended on a form that r²SCAN puts within 0.03 J/m² of this one, so a lower one may well exist. One or more candidates' relaxations gave no sound result.", "r²SCAN": 0.194, "PBEsol": 0.192, "LAK": 0.199}, {"member": "asymmetric 43.1° boundary (3 -15 5)/(13 -9 3) (Σ37)", "r²SCAN": 0.206, "PBEsol": 0.205, "LAK": 0.211}, {"member": "asymmetric 43.2° boundary (5 -8 4)/(-10 -2 1) (Σ35)", "note": "In r²SCAN another form, within 0.01 J/m² of this one, resists 7% less.", "r²SCAN": 0.178, "PBEsol": 0.177, "LAK": 0.183}, {"member": "asymmetric 44.4° boundary (1 -11 5)/(-1 -1 1) (Σ21)", "r²SCAN": 0.205, "PBEsol": 0.205, "LAK": 0.212}, {"member": "asymmetric 45.0° boundary (4 -4 1)/(-1 -14 10) (Σ99)", "note": "In r²SCAN another form, within 0.01 J/m² of this one, resists 8% more.", "r²SCAN": 0.194, "PBEsol": 0.194, "LAK": 0.2}, {"member": "asymmetric 46.4° boundary (12 -11 5)/(16 -3 -5) (Σ29)", "r²SCAN": 0.18, "PBEsol": 0.18, "LAK": 0.185}, {"member": "asymmetric 46.8° boundary (1 -12 8)/(14 -3 2) (Σ19)", "r²SCAN": 0.124, "PBEsol": 0.124, "LAK": 0.128}, {"member": "asymmetric 48.2° boundary (5 -7 1)/(-1 -1 1) (Σ15)", "r²SCAN": 0.229, "PBEsol": 0.229, "LAK": 0.236}, {"member": "asymmetric 48.6° boundary (2 -5 0)/(-14 -1 8) (Σ87)", "r²SCAN": 0.212, "PBEsol": 0.211, "LAK": 0.219}, {"member": "asymmetric 48.9° boundary (1 -4 0)/(-10 -2 7) (Σ51)", "r²SCAN": 0.196, "PBEsol": 0.195, "LAK": 0.204}, {"member": "asymmetric 50.1° boundary (2 -3 0)/(-2 8 -7) (Σ39)", "note": "Fewer than two of the independent searches ended on a form that r²SCAN puts within 0.03 J/m² of this one, so a lower one may well exist. A candidate that r²SCAN put 0.31 J/m² (33%) lower was set aside, since even a grain's middle had left the crystal's sites. That gain may come only from the cell's two boundaries meeting, but between thicker grains this one may spread further.", "r²SCAN": 0.241, "PBEsol": 0.239, "LAK": 0.248}, {"member": "asymmetric 51.7° boundary (6 -8 5)/(2 0 -1) (Σ25)", "r²SCAN": 0.184, "PBEsol": 0.184, "LAK": 0.189}, {"member": "asymmetric 52.2° boundary (3 -4 0)/(2 -11 10) (Σ75)", "note": "Atoms in the middle between the two boundaries lie up to 0.2 Å from the crystal's sites, so the junction is strained where it meets the perfect crystals, and a longer cell may give other values. In r²SCAN another form, within 0.01 J/m² of this one, resists 14% less. In PBEsol: a crystal's potential in the slab strays from its bulk's by over 0.15 eV somewhere, so the slab may be too short.", "r²SCAN": 0.196, "PBEsol": 0.195, "LAK": 0.202}, {"member": "asymmetric 52.2° boundary (5 -11 3)/(-5 -9 7) (Σ31)", "note": "In r²SCAN another form, within 0.02 J/m² of this one, resists 10% less.", "r²SCAN": 0.193, "PBEsol": 0.193, "LAK": 0.199}, {"member": "asymmetric 54.0° boundary (-2 -11 8)/(-4 -1 2) (Σ63)", "r²SCAN": 0.191, "PBEsol": 0.19, "LAK": 0.199}, {"member": "asymmetric 61.9° boundary (1 -5 5)/(-7 -1 1) (Σ17)", "r²SCAN": 0.145, "PBEsol": 0.145, "LAK": 0.148}], "agreement": {"margin": 0.007, "all methods": {"on_each_member's_sign": {"agree": 24, "disagree": 0}, "on_each_pair's_order": {"agree": 221, "disagree": 0, "too_close_to_tell": 55}}, "PBEsol against r²SCAN": {"on_each_member's_sign": {"agree": 24, "disagree": 0}, "on_each_pair's_order": {"agree": 225, "disagree": 0, "too_close_to_tell": 51}, "mean_difference": -0.000458, "mean_absolute_difference_as_percent_of_the_mean_size": 0.3, "mean_absolute_difference_in_changes_between_members_as_percent_of_their_mean_size": 2.9}, "LAK against r²SCAN": {"on_each_member's_sign": {"agree": 24, "disagree": 0}, "on_each_pair's_order": {"agree": 222, "disagree": 0, "too_close_to_tell": 54}, "mean_difference": 0.00525, "mean_absolute_difference_as_percent_of_the_mean_size": 2.8, "mean_absolute_difference_in_changes_between_members_as_percent_of_their_mean_size": 6.3}}}, {"quantity": "the energy, in J/m²", "methods_and_checks": ["Plane-wave DFT, of one flat boundary in a small repeat, which r²SCAN relaxed from learned potentials' proposals. A resistance is from the Landauer transmission, and leaves out the perfect crystals' ballistic one. This method missed its lab check. As a share of what measured polycrystals show for each boundary crossed, which is itself uncertain by up to twofold, the median resistance of three to five clean general boundaries was about 110% in Al, 30% in Cu and 30% in Ni. Against less certain measurements it was about 110% in Ag, 50% in Au and 90% in Mo. In Zn the search gave too few boundaries to compare. Earlier studies by this method missed too, as real boundaries in bulk metals resisted more than the calculated ones. These energies haven't been compared with measurements."], "members": [{"member": "asymmetric 21.8° boundary (1 -5 3)/(1 -17 5) (Σ21)", "r²SCAN": 0.8, "PBEsol": 0.83, "RPBE": 0.65}, {"member": "asymmetric 22.6° boundary (13 -11 3)/(7 13 -9) (Σ13)", "note": "In r²SCAN another form, within 0.01 J/m² of this one, resists 7% more.", "r²SCAN": 0.79, "PBEsol": 0.82, "RPBE": 0.64}, {"member": "asymmetric 26.5° boundary (7 -12 4)/(-13 -6 2) (Σ19)", "note": "Atoms in the middle between the two boundaries lie up to 0.2 Å from the crystal's sites, so the junction is strained where it meets the perfect crystals, and a longer cell may give other values. In r²SCAN another form, within 0.02 J/m² of this one, resists 7% more. In r²SCAN and PBEsol: a crystal's potential in the slab strays from its bulk's by over 0.15 eV somewhere, so the slab may be too short.", "r²SCAN": 0.99, "PBEsol": 1.04, "RPBE": 0.81}, {"member": "asymmetric 27.8° boundary (2 -8 7)/(-10 4 1) (Σ13)", "r²SCAN": 0.81, "PBEsol": 0.85, "RPBE": 0.66}, {"member": "asymmetric 33.6° boundary (-2 -13 5)/(-3 -3 2) (Σ33)", "r²SCAN": 1.07, "PBEsol": 1.12, "RPBE": 0.87}, {"member": "asymmetric 35.4° boundary (1 -4 1)/(-11 -4 5) (Σ27)", "r²SCAN": 1.04, "PBEsol": 1.08, "RPBE": 0.84}, {"member": "asymmetric 38.8° boundary (-8 -11 10)/(16 -5 -2) (Σ95)", "note": "In PBEsol: a crystal's potential in the slab strays from its bulk's by over 0.15 eV somewhere, so the slab may be too short.", "r²SCAN": 1.04, "PBEsol": 1.1, "RPBE": 0.85}, {"member": "asymmetric 40.5° boundary (5 -14 3)/(-5 -13 6) (Σ23)", "r²SCAN": 1.05, "PBEsol": 1.11, "RPBE": 0.86}, {"member": "asymmetric 41.0° boundary (1 -11 7)/(3 -3 1) (Σ57)", "note": "Fewer than two of the independent searches ended on a form that r²SCAN puts within 0.03 J/m² of this one, so a lower one may well exist. One or more candidates' relaxations gave no sound result.", "r²SCAN": 0.98, "PBEsol": 1.02, "RPBE": 0.79}, {"member": "asymmetric 43.1° boundary (3 -15 5)/(13 -9 3) (Σ37)", "r²SCAN": 1.06, "PBEsol": 1.11, "RPBE": 0.86}, {"member": "asymmetric 43.2° boundary (5 -8 4)/(-10 -2 1) (Σ35)", "note": "In r²SCAN another form, within 0.01 J/m² of this one, resists 7% less.", "r²SCAN": 1.04, "PBEsol": 1.09, "RPBE": 0.84}, {"member": "asymmetric 44.4° boundary (1 -11 5)/(-1 -1 1) (Σ21)", "r²SCAN": 0.92, "PBEsol": 0.96, "RPBE": 0.75}, {"member": "asymmetric 45.0° boundary (4 -4 1)/(-1 -14 10) (Σ99)", "note": "In r²SCAN another form, within 0.01 J/m² of this one, resists 8% more.", "r²SCAN": 1.01, "PBEsol": 1.05, "RPBE": 0.82}, {"member": "asymmetric 46.4° boundary (12 -11 5)/(16 -3 -5) (Σ29)", "r²SCAN": 0.9, "PBEsol": 0.94, "RPBE": 0.73}, {"member": "asymmetric 46.8° boundary (1 -12 8)/(14 -3 2) (Σ19)", "r²SCAN": 0.75, "PBEsol": 0.78, "RPBE": 0.61}, {"member": "asymmetric 48.2° boundary (5 -7 1)/(-1 -1 1) (Σ15)", "r²SCAN": 0.86, "PBEsol": 0.9, "RPBE": 0.7}, {"member": "asymmetric 48.6° boundary (2 -5 0)/(-14 -1 8) (Σ87)", "r²SCAN": 1.05, "PBEsol": 1.09, "RPBE": 0.85}, {"member": "asymmetric 48.9° boundary (1 -4 0)/(-10 -2 7) (Σ51)", "r²SCAN": 0.99, "PBEsol": 1.03, "RPBE": 0.8}, {"member": "asymmetric 50.1° boundary (2 -3 0)/(-2 8 -7) (Σ39)", "note": "Fewer than two of the independent searches ended on a form that r²SCAN puts within 0.03 J/m² of this one, so a lower one may well exist. A candidate that r²SCAN put 0.31 J/m² (33%) lower was set aside, since even a grain's middle had left the crystal's sites. That gain may come only from the cell's two boundaries meeting, but between thicker grains this one may spread further.", "r²SCAN": 0.94, "PBEsol": 0.98, "RPBE": 0.76}, {"member": "asymmetric 51.7° boundary (6 -8 5)/(2 0 -1) (Σ25)", "r²SCAN": 0.9, "PBEsol": 0.94, "RPBE": 0.73}, {"member": "asymmetric 52.2° boundary (3 -4 0)/(2 -11 10) (Σ75)", "note": "Atoms in the middle between the two boundaries lie up to 0.2 Å from the crystal's sites, so the junction is strained where it meets the perfect crystals, and a longer cell may give other values. In r²SCAN another form, within 0.01 J/m² of this one, resists 14% less. In PBEsol: a crystal's potential in the slab strays from its bulk's by over 0.15 eV somewhere, so the slab may be too short.", "r²SCAN": 0.93, "PBEsol": 0.97, "RPBE": 0.76}, {"member": "asymmetric 52.2° boundary (5 -11 3)/(-5 -9 7) (Σ31)", "note": "In r²SCAN another form, within 0.02 J/m² of this one, resists 10% less.", "r²SCAN": 0.8, "PBEsol": 0.84, "RPBE": 0.65}, {"member": "asymmetric 54.0° boundary (-2 -11 8)/(-4 -1 2) (Σ63)", "r²SCAN": 0.97, "PBEsol": 1.01, "RPBE": 0.79}, {"member": "asymmetric 61.9° boundary (1 -5 5)/(-7 -1 1) (Σ17)", "r²SCAN": 0.64, "PBEsol": 0.67, "RPBE": 0.53}], "agreement": {"margin": 0.03, "all methods": {"on_each_member's_sign": {"agree": 24, "disagree": 0}, "on_each_pair's_order": {"agree": 216, "disagree": 0, "too_close_to_tell": 60}}, "PBEsol against r²SCAN": {"on_each_member's_sign": {"agree": 24, "disagree": 0}, "on_each_pair's_order": {"agree": 228, "disagree": 0, "too_close_to_tell": 48}, "mean_difference": 0.0417, "mean_absolute_difference_as_percent_of_the_mean_size": 4.5, "mean_absolute_difference_in_changes_between_members_as_percent_of_their_mean_size": 6.4}, "RPBE against r²SCAN": {"on_each_member's_sign": {"agree": 24, "disagree": 0}, "on_each_pair's_order": {"agree": 216, "disagree": 0, "too_close_to_tell": 60}, "mean_difference": -0.174, "mean_absolute_difference_as_percent_of_the_mean_size": 18.7, "mean_absolute_difference_in_changes_between_members_as_percent_of_their_mean_size": 19.8}}}]}